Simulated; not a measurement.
{"formula": "Ga4TiO8", "space_group": "C2/m", "property": "point defect", "of": {"defect": "Nb on Ti's site"}, "method": {"name": "HSE06 supercell at one k-point, with the atoms held where r²SCAN left them after a search in PBEsol, and corrected for its size", "program": "VASP 6.6.1, with our DFT code for the band gap and the permittivities, and pydefect 0.10.1 for the correction"}, "notes": ["Charges from +1 to −1 were calculated, in a supercell of 65 atoms whose images lie 9.5 Å apart. There, at one mean-value k-point, away from Γ, VASP relaxed ten defect structures with PBEsol, and then, with r²SCAN, the best at each charge that the defect held. A relaxation stops, often at its first step in the second functional, once it is predicted to gain under 4 meV more in the first or 8 meV in the second, and that gain is counted. One that runs out of steps may have up to 50 meV left. The size correction (after Kumagai and Oba) uses a static permittivity of 10 to 79 by axis.", "VASP then ran HSE06 on four of the defect's structures and on the perfect cell, with the atoms held. Those are the states that were stable in r²SCAN or might become so, with any other spin that lay lowest in PBEsol but that neither of the two could hold, and the hybrid hasn't tested any other charge. The valence-band top is the perfect cell's highest level, moved by r²SCAN's step from its k-point to the true top, and the gap of 4.3 eV is HSE06's by our DFT code.", "Where Nb has a partly filled d or f shell, its levels are less sure, since its structures and spins come from semilocal functionals, and a hybrid too can misplace such a shell.", "Only the nearest neighbours are listed, so longer bonds may be left out.", "In such a compound of Ti, HSE06's gap may be too wide as well as too narrow, and the levels' depths err with it.", "The remaining notes are on the crystal's structure and ground state.", "The gap in r²SCAN is typically 20 to 30% too narrow, by our tests."], "structure": {"cell": {"a": 12.234, "b": 3.023, "c": 9.495, "beta": 124.29}, "sites": [["Ga", "4i", 0.2402, 0, 0.6362], ["Ga", "4i", 0.4642, 0, 0.2877], ["Ti", "2a", 0, 0, 0], ["O", "4i", 0.1076, 0, 0.6891], ["O", "4i", 0.1657, 0, 0.2202], ["O", "4i", 0.3547, 0, 0.5406], ["O", "4i", 0.4428, 0, 0.0794]], "relaxed_in": "r²SCAN", "starting_structure": "a calculated one from the Materials Project"}, "values": {"host_band_gap_eV": 4.26, "stable_charges": [1, 0], "further_charges_may_be_stable": true, "transition_levels": [{"charges": "+1/0", "above_valence_band_eV": 3.53, "below_conduction_band_eV": 0.73}]}, "ground_state": {"method": "r²SCAN", "program": "our DFT code", "energy_above_hull_meV_per_atom": 5, "magnetic_order": "none"}, "notes_on_the_results": {"notes": ["As the Fermi level rises through the gap, the defect's charge goes from +1 to 0. (+1/0) lies 3.53 eV above the valence-band top and 0.73 eV below the conduction-band bottom. No negative state was found to be stable in the gap (but no starting structure put a second electron into the first one's distortion).", "Counting from the valence-band top, the study from r²SCAN's energies, in the same gap, has (+1/0) at 3.39 eV. That study's energy at a charge of 0 isn't plain r²SCAN's, whose self-interaction tends to spread a carrier. The trapped electron's energy is taken from its orbital, as calculated in the same structure without that carrier.", "At a charge of +1, it has 6 O at 1.97 to 2.02 Å, where Ti had 6 O at 1.92 to 1.98 Å. At a charge of 0, with one unpaired electron and 89% of the atoms' spin on one Ti and one Nb, it has 6 O at 1.97 to 2.08 Å, where Ti had 6 O at 1.92 to 1.98 Å.", "With self-interaction taken out, the study in r²SCAN traps an electron 0.87 eV from the conduction-band bottom, at a charge of 0. Methods can differ by half an eV or more on such a carrier, even on one structure."], "on_the_method": {"known_error": "Twenty donors' levels were 0.13 eV from measured ones on average, but the eight deeper than 0.1 eV were 0.3 off and the worst 1.2."}}, "run_times": {"this_property": ["Our DFT code, r²SCAN single point (13 atoms, 81 k-points): 9 s on 4 vCPUs (AMD EPYC).", "Our DFT code, HSE06 single point with band energies (13 atoms, 81 k-points, bands at 1 k-point): 51 s on 16 vCPUs (AMD EPYC).", "Our DFT code, r²SCAN single point with band energies (13 atoms, 135 k-points, bands at 4 k-points): 10 s on 4 vCPUs (AMD EPYC).", "Our DFT code, r²SCAN DFPT Γ-point phonons, permittivity and Born charges with their ground state (13 atoms, 81 k-points, further k-points of its own for the field's response): 31 s on 16 vCPUs (AMD EPYC).", "Our DFT code, r²SCAN DFPT Γ-point phonons with their ground state (13 atoms, 240 k-points): 30 s on 16 vCPUs (AMD EPYC).", "pydefect, finite-size charge corrections, 19 runs: 2 to 4 s each on 4 vCPUs (AMD EPYC), summing to 56 s.", "Its runs, timed or not, include those on the perfect crystal, and the semilocal search for the defect's structures."]}}